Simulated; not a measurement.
{"formula": "Pu(SO4)(TeO3)", "space_group": "P2_1/c", "property": "magnetic ordering temperature, exchange couplings and magnons", "method": {"name": "r²SCAN+rVV10 fit to collinear orders' energies, with a classical Monte Carlo", "program": "The DFT code and UppASD 6.0.2", "known_error": "Our tests had too few crystals with such spins to give its error."}, "notes": ["These values belong to the calculated collinear order, which may well not be the real one, and another order would have others.", "The couplings are from the energies of collinear orders, with the relaxed crystal held. 14 runs were made, in cells of up to 80 atoms. The k-meshes have 8 to 24 points.", "The Curie–Weiss temperature is much rougher than an ordering temperature, and can have the wrong sign where couplings compete.", "With the same couplings, quantum spins S would have mean-field and Curie–Weiss temperatures (S + 1)/S times as large as these classical ones.", "The remaining notes are on the crystal's structure and ground state.", "A partly filled 5f shell has several states in r²SCAN, and a calculation can end in one that is up to 0.1 eV per atom above the lowest, with another gap and another ranking of the magnetic orders.", "r²SCAN puts the filled 5f levels of plutonium too high and the empty ones too low, so the real gap may be much wider than r²SCAN's, as it was by 1.5 to 2 eV in our tests of three dioxides.", "r²SCAN+rVV10 can choose the wrong magnetic order, or give one to a crystal that really has none."], "caution": "Some of these results are doubtful; see the notes after them.", "values": {"curie_temperature_K": null}, "structure": {"cell": {"a": 7.384, "b": 13.495, "c": 5.531, "beta": 109.37}, "sites": [["Pu", "4e", 0.0821, 0.1323, 0.4119], ["Te", "4e", 0.2459, 0.6269, 0.7749], ["S", "4e", 0.3785, 0.137, 0.0992], ["O", "4e", 0.0748, 0.7221, 0.8323], ["O", "4e", 0.0835, 0.5844, 0.4568], ["O", "4e", 0.1375, 0.5419, 0.9634], ["O", "4e", 0.249, 0.2182, 0.1348], ["O", "4e", 0.3059, 0.0965, 0.8385], ["O", "4e", 0.3624, 0.0621, 0.2904], ["O", "4e", 0.4255, 0.6731, 0.3374]], "relaxed_in": "r²SCAN+rVV10", "starting_structure": "a measured one from the Crystallography Open Database"}, "ground_state": {"method": "r²SCAN+rVV10", "program": "dft", "energy_above_hull_meV_per_atom": 0, "magnetic_order": "ferromagnetic", "kind_of_order_is_decided_in_this_method": false}, "notes_on_the_results": {"notes": ["Because of the f moments of Pu, none of the figures below is given as a value.", "They are fitted to E = −Σ J e·e over pairs of unit vectors, so a positive J favours parallel spins. There are 7 couplings, out to 7.4 Å, which take in those of longer bonds. Of the couplings, 2 are too small to tell from none, and taken as none. The fit misses the energies by 0.01 meV per spin, where those energies span 1.7 meV per spin. The spins are Pu 4.0 μB, by the orders' net moments. Spin–orbit coupling is left out, and the functional describes the f moments of Pu badly, so what follows may be far from the truth. One of the orders lies 0.05 meV per spin below the calculated order.", "The chief couplings in meV, each with the first atom's number of such neighbours: Pu–Pu −0.21 (1 at 3.99 Å), +0.78 (2 at 4.21 Å), +0.23 (2 at 5.53 Å), +0.09 (1 at 5.60 Å), +0.04 (2 at 6.98 Å).", "All of one atom's couplings add up to: Pu +1.98 meV.", "Cooled in UppASD, the model ends in a spiral or canted state, 0.04 meV per spin below this order. That gain is 3.7% of the cooled state's energy. In that state the Pu–Pu pairs at 3.99 Å that are parallel in this order have a mean cosine of −1.00, and the Pu–Pu pairs at 5.60 Å that are parallel in this order have a mean cosine of −1.00.", "In a classical Monte Carlo (UppASD) the cooled state orders at 1.1 K, against 8.0 K in mean field. That state isn't the collinear order that was calculated. In one direction its order has next to no stiffness, since its layers or chains are hardly coupled or since couplings cancel, and a lone layer or chain of such spins never quite orders. So the Monte Carlo's figure is only an estimate: the temperature at which the order spreads across the finite sample that was simulated, or across one of its layers. Whether and where the real crystal orders would depend on its anisotropy and on quantum fluctuations, which are left out. The Curie–Weiss temperature is +7.7 K for these classical spins.", "The remaining notes are on the crystal's structure and ground state.", "The ground state's moments on plutonium are the spins alone, without the orbital moments that spin–orbit coupling brings. The real moments on plutonium, and their order, may be quite different, or they may vanish.", "The magnetic order is undecided, since the lowest states are too close to rank with confidence.", "The gap depends on the order: in r²SCAN+rVV10 and on the same k-points, another state, with opposed spins and no net moment, has a gap that is 0.08 eV wider."]}, "run_times": {"this_property": ["r²SCAN+rVV10 single point, 14 runs (spin-polarised): from 61 s (40 atoms, 24 k-points) to 3.9 min (80 atoms, 8 k-points) on 16 vCPUs (AMD EPYC), summing to 34 min.", "UppASD, classical Heisenberg Monte Carlo temperature scan with the model's ground state (4 spins and 16 couplings per cell, supercells of some thousands of spins): 18 s on 16 vCPUs (Intel Xeon).", "Together these used 9.2 vCPU-hours."]}}